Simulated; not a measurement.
{"material": "amorphous SiO₂/largely crystalline HfO₂ with an oxide layer of B, at 3.6×10¹⁴ cations/cm²", "family": "thinner and thicker dipole layers between amorphous silica and largely crystalline hafnia", "design": {"dopant": "B", "codopant": null, "share": 50, "cations": 4}, "added_cations_1e14_per_cm2": {"B": 3.63}, "method": "Learned potentials made this structure. NEP89 quenched the two films, and PET-MAD relaxed them, and then, with every mass set to 25 u, melted the middle of the stack at 5000 K, held it at 3200 K for 4.5 ps, cooled it to 1400 K in 9 ps and then to 100 K, and relaxed it. r²SCAN at 500 eV (PAW, Γ point, dipole correction) then relaxed it for up to 12 steps, towards 0.12 eV/Å. Atoms tagged 0 stayed where the potentials put them, and those tagged 2 moved as one body. The undoped stacks' and crystalline oxides' values were calculated beforehand in the DFT code, with the same PAW files. A threshold shift is the vacuum step of a blank, which is the same stack with a layer of HfO₂, less this stack's. The blank's layer has as many cations as this one. What HSE06 adds to the blank is taken from a blank with eight. No cell was tested for whether bonds still join the silica to the hafnia.", "check_against_measurements": "At this dose the method failed its check. With La, Al and Y, mean shifts from the blank were 0.165 V off, where predicting no shift gives 0.166, though the three came out in the measured order. From the stack with no layer, which wasn't the check's zero, they were 0.05 V off. The measured values were interpolated or scaled from other doses, and the other elements and quantities are unchecked at this one. No measured shift was compared for B.", "limits": "There is no silicon channel, gate metal or fixed charge, and the layer was put at the interface by hand. The potentials have no explicit long-range electrostatics. PET-MAD's energies favour large dipoles more than r²SCAN's do, so it probably exaggerates differences between layers. The slab's free faces can set its gap. The melt's height is fixed by an assumed volume for each oxide, which the added thickness mostly repeats.", "note": "This is one small glass. Its step scatters from glass to glass by 0.6 to 1.2 V, depending on the layer, so only the mean of many is a prediction. A state's shares are as the DFT code divides it among the atoms, and another division would give other shares.", "zero_of_the_shifts": "The blank only adds HfO₂ to HfO₂, which should shift nothing, yet its vacuum step lies 0.21 ± 0.05 V from that of the stack with no layer, for an unknown cause. So the zero of these shifts is unsure by about that much, and those from the blank were mostly more negative than the measured ones. This layer's mean shift is negative from the blank and positive from the stack with no layer, so the calculation doesn't show which way it moves a threshold.", "threshold_shift_of_all_cells_V": {"mean": -0.098, "standard_error": 0.08, "cells": 127, "mean_from_the_stack_with_no_layer": 0.111}, "r2SCAN": {"vacuum_step_hafnia_less_silica_eV": -2.055, "slab_gap_eV": 4.339, "highest_filled_state_shares": {"Si": 0.02, "O": 0.95, "Hf": 0.02, "B": 0.01}, "lowest_empty_state_shares": {"Si": 0.0, "O": 0.41, "Hf": 0.59, "B": 0.0}, "threshold_shift_V": 0.248, "largest_force_left_eV_per_angstrom": 0.08, "dopants": {"B": {"effective_coordination_number": 2.99, "oxygen_bond_angstrom": 1.369, "share_of_its_oxygens_on_Si": 0.58, "share_of_its_oxygens_on_Hf": 0.42}}, "Si_O_Si_bridges": 42, "oxygens_on_one_Si": 12, "O_O_bonds": 0}, "structure_from_the_learned_potentials": {"cell_angstrom": [10.5, 10.5, 28.0], "elements": "Si O O Si O O Si O O O O O O O O O O O Si Si O Si O O O O Si Si O O Si O O Si Si O Si O Si Si O O O O Si Si O O O O O O O Si Si O O O Si Si Si O O Si O O O Si O O O Si O Hf Hf O Hf O O O Hf O O Hf O O O O O O Hf Hf Hf O O O O Hf O Hf Hf O O Hf Hf O O Hf O Hf Hf O Hf O Hf O Hf O O O O O Hf O O Hf O O O Hf O O O O O O O O O O O Hf O Hf B B O O O B O O O B", "tags": "1101100101110010011011110110010001000101000001111001001000110110100010101112221221122122211212112222111212211222211211112211221211212112212211121111111111", "positions_angstrom": [[4.289, 7.464, 13.592], [3.664, 6.85, 9.868], [6.627, 9.704, 5.587], [0.658, 0.272, 11.413], [8.22, 2.528, 18.025], [6.718, 4.893, 7.781], [4.509, 2.993, 8.494], [5.876, 2.95, 9.372], [7.6, 8.615, 7.879], [1.568, 0.16, 12.74], [4.312, 8.102, 12.088], [7.458, 10.072, 10.32], [5.556, 5.339, 5.444], [1.045, 4.351, 6.105], [4.12, 9.577, 9.961], [8.348, 3.036, 8.444], [1.243, 9.675, 5.718], [7.64, 4.77, 10.267], [0.854, 5.86, 11.08], [0.204, 8.68, 6.494], [5.805, 7.658, 14.121], [8.047, 10.286, 11.829], [7.444, 7.605, 18.106], [0.776, 6.956, 9.908], [4.457, 6.346, 7.563], [9.595, 0.231, 11.813], [4.569, 8.076, 10.481], [7.862, 9.688, 6.664], [9.864, 2.401, 6.407], [1.44, 4.403, 10.617], [4.021, 10.445, 8.604], [7.293, 3.114, 5.996], [2.915, 6.08, 5.471], [0.696, 3.055, 10.063], [3.371, 5.82, 8.626], [4.822, 3.277, 6.915], [7.117, 3.914, 9.025], [0.852, 9.453, 10.514], [1.555, 5.878, 6.36], [8.842, 4.392, 11.289], [3.652, 4.265, 9.044], [3.831, 10.454, 5.483], [1.917, 5.953, 7.941], [3.85, 1.557, 8.693], [6.113, 4.17, 6.442], [2.51, 0.669, 16.475], [6.152, 7.862, 10.039], [5.147, 9.274, 16.691], [7.328, 1.077, 12.487], [1.891, 1.73, 6.336], [5.171, 9.845, 7.622], [1.158, 1.596, 10.594], [8.015, 0.734, 7.152], [0.844, 2.901, 6.841], [7.367, 7.669, 13.681], [9.223, 9.119, 5.986], [2.683, 10.059, 7.768], [0.941, 3.118, 8.454], [0.072, 8.366, 9.608], [7.501, 8.639, 9.518], [2.395, 0.167, 6.281], [9.837, 5.622, 11.565], [7.773, 8.948, 12.747], [8.362, 2.306, 6.973], [3.414, 8.007, 14.88], [4.749, 7.971, 5.564], [0.517, 7.113, 6.103], [4.431, 6.442, 5.949], [8.991, 8.102, 9.947], [0.293, 8.938, 8.101], [9.686, 3.174, 10.651], [5.069, 9.499, 6.023], [3.684, 5.938, 13.524], [6.377, 2.059, 18.518], [5.652, 0.677, 15.908], [3.732, 9.173, 20.737], [4.85, 7.424, 21.026], [6.215, 0.422, 22.498], [4.959, 7.584, 18.797], [3.731, 5.678, 20.737], [4.847, 0.423, 21.023], [8.171, 3.983, 12.703], [7.273, 4.755, 14.697], [7.513, 9.167, 22.126], [3.732, 2.176, 20.735], [2.144, 7.326, 17.948], [8.983, 5.67, 20.737], [6.259, 2.168, 20.539], [8.657, 0.417, 22.548], [7.34, 1.717, 14.843], [3.72, 7.82, 16.804], [2.264, 9.172, 22.13], [0.968, 5.651, 18.318], [3.408, 3.925, 22.549], [2.22, 4.342, 17.345], [7.643, 5.139, 17.271], [8.657, 3.916, 22.547], [4.847, 3.926, 21.023], [8.662, 7.419, 22.554], [7.51, 2.167, 22.124], [1.309, 3.602, 15.311], [8.219, 7.618, 15.047], [10.413, 5.796, 16.676], [2.262, 2.174, 22.125], [6.184, 5.867, 18.352], [0.966, 3.924, 22.499], [8.984, 9.167, 20.737], [0.756, 9.04, 18.306], [7.57, 6.267, 12.864], [10.101, 7.419, 21.029], [10.097, 3.919, 21.024], [1.013, 9.162, 20.546], [7.512, 5.668, 22.126], [10.3, 0.34, 18.856], [6.263, 9.238, 18.407], [3.414, 7.426, 22.556], [10.231, 2.218, 18.048], [10.066, 8.827, 16.81], [10.41, 3.964, 18.939], [7.048, 0.328, 17.372], [6.26, 9.165, 20.542], [6.22, 7.419, 22.5], [4.083, 3.878, 16.781], [1.47, 5.141, 14.138], [6.216, 3.922, 22.498], [2.262, 5.674, 22.129], [5.2, 0.446, 19.012], [1.009, 2.167, 20.541], [2.444, 9.745, 17.285], [7.9, 3.457, 16.022], [6.26, 5.669, 20.541], [2.406, 0.343, 14.899], [1.01, 5.668, 20.544], [9.876, 3.113, 16.148], [1.378, 1.733, 16.923], [3.408, 0.425, 22.548], [8.982, 2.166, 20.734], [3.303, 3.437, 15.128], [0.97, 7.418, 22.504], [0.966, 0.424, 22.499], [5.256, 3.916, 18.81], [8.991, 7.176, 16.784], [5.943, 2.773, 16.621], [10.098, 0.418, 21.024], [2.32, 5.808, 13.321], [1.675, 0.914, 13.87], [5.612, 0.432, 13.978], [3.937, 1.41, 16.756], [4.702, 5.856, 16.869], [7.64, 5.02, 13.431], [10.226, 7.32, 18.913], [1.095, 2.132, 14.01], [1.805, 6.453, 12.226], [6.78, 1.121, 13.715]]}, "structure_after_r2SCAN": {"cell_angstrom": [10.5, 10.5, 28.0], "elements": "Si O O Si O O Si O O O O O O O O O O O Si Si O Si O O O O Si Si O O Si O O Si Si O Si O Si Si O O O O Si Si O O O O O O O Si Si O O O Si Si Si O O Si O O O Si O O O Si O Hf Hf O Hf O O O Hf O O Hf O O O O O O Hf Hf Hf O O O O Hf O Hf Hf O O Hf Hf O O Hf O Hf Hf O Hf O Hf O Hf O O O O O Hf O O Hf O O O Hf O O O O O O O O O O O Hf O Hf B B O O O B O O O B", "tags": "1101100101110010011011110110010001000101000001111001001000110110100010101112221221122122211212112222111212211222211211112211221211212112212211121111111111", "positions_angstrom": [[4.267, 7.608, 13.624], [3.672, 6.848, 9.876], [6.627, 9.704, 5.587], [0.575, 0.374, 11.424], [8.156, 2.776, 18.046], [6.718, 4.893, 7.781], [4.509, 2.993, 8.494], [5.874, 2.957, 9.376], [7.6, 8.615, 7.879], [1.4, 0.275, 12.812], [4.31, 8.151, 12.089], [7.384, 10.154, 10.273], [5.556, 5.339, 5.444], [1.045, 4.351, 6.105], [4.104, 9.58, 9.96], [8.348, 3.036, 8.444], [1.243, 9.675, 5.718], [7.632, 4.803, 10.252], [0.861, 5.932, 11.054], [0.204, 8.68, 6.494], [5.79, 7.768, 14.141], [7.954, 10.441, 11.778], [7.369, 7.894, 18.078], [0.779, 7.035, 9.894], [4.457, 6.346, 7.563], [9.496, 0.396, 11.739], [4.562, 8.088, 10.481], [7.862, 9.688, 6.664], [9.864, 2.401, 6.407], [1.442, 4.477, 10.59], [4.021, 10.445, 8.604], [7.293, 3.114, 5.996], [2.915, 6.08, 5.471], [0.696, 3.118, 10.058], [3.371, 5.82, 8.626], [4.822, 3.277, 6.915], [7.117, 3.914, 9.025], [0.789, 9.54, 10.548], [1.555, 5.878, 6.36], [8.842, 4.482, 11.276], [3.652, 4.265, 9.044], [3.831, 10.454, 5.483], [1.917, 5.953, 7.941], [3.85, 1.557, 8.693], [6.113, 4.17, 6.442], [2.447, 0.941, 16.486], [6.149, 7.89, 10.05], [5.07, 9.563, 16.713], [7.239, 1.239, 12.444], [1.891, 1.73, 6.336], [5.171, 9.845, 7.622], [1.154, 1.674, 10.626], [8.015, 0.734, 7.152], [0.844, 2.901, 6.841], [7.34, 7.851, 13.665], [9.223, 9.119, 5.986], [2.683, 10.059, 7.768], [0.941, 3.118, 8.454], [0.052, 8.436, 9.622], [7.479, 8.69, 9.517], [2.395, 0.167, 6.281], [9.844, 5.708, 11.54], [7.694, 9.129, 12.726], [8.362, 2.306, 6.973], [3.4, 8.234, 14.885], [4.749, 7.971, 5.564], [0.517, 7.113, 6.103], [4.431, 6.442, 5.949], [8.972, 8.196, 9.977], [0.293, 8.938, 8.101], [9.69, 3.258, 10.658], [5.069, 9.499, 6.023], [3.622, 6.1, 13.631], [6.305, 2.368, 18.527], [5.582, 0.955, 15.907], [3.7, 9.491, 20.753], [4.817, 7.742, 21.042], [6.182, 0.74, 22.515], [4.9, 7.893, 18.814], [3.698, 5.996, 20.754], [4.815, 0.741, 21.04], [8.168, 4.157, 12.711], [7.27, 5.004, 14.678], [7.481, 9.485, 22.143], [3.7, 2.493, 20.752], [2.073, 7.612, 17.952], [8.95, 5.988, 20.754], [6.226, 2.485, 20.556], [8.625, 0.735, 22.565], [7.229, 1.984, 14.79], [3.66, 8.102, 16.818], [2.232, 9.49, 22.147], [0.896, 5.946, 18.315], [3.376, 4.243, 22.566], [2.142, 4.616, 17.355], [7.541, 5.38, 17.276], [8.625, 4.234, 22.564], [4.815, 4.244, 21.04], [8.63, 7.737, 22.571], [7.477, 2.485, 22.141], [1.232, 3.797, 15.308], [8.207, 7.862, 15.023], [10.333, 6.099, 16.693], [2.229, 2.492, 22.142], [6.122, 6.165, 18.351], [0.933, 4.242, 22.516], [8.952, 9.485, 20.753], [0.696, 9.34, 18.324], [7.61, 6.47, 12.836], [10.069, 7.737, 21.045], [10.065, 4.237, 21.041], [0.98, 9.48, 20.563], [7.48, 5.986, 22.143], [10.259, 0.644, 18.88], [6.198, 9.538, 18.412], [3.381, 7.744, 22.573], [10.165, 2.515, 18.068], [10.016, 9.148, 16.82], [10.337, 4.269, 18.952], [6.981, 0.608, 17.359], [6.228, 9.483, 20.559], [6.188, 7.737, 22.516], [4.003, 4.175, 16.788], [1.379, 5.347, 14.157], [6.183, 4.24, 22.514], [2.229, 5.992, 22.146], [5.159, 0.752, 19.027], [0.976, 2.485, 20.558], [2.378, 10.03, 17.31], [7.819, 3.706, 16.012], [6.227, 5.987, 20.558], [2.351, 0.583, 14.918], [0.978, 5.986, 20.56], [9.801, 3.381, 16.171], [1.308, 2.004, 16.92], [3.376, 0.743, 22.565], [8.949, 2.484, 20.75], [3.232, 3.659, 15.157], [0.938, 7.736, 22.521], [0.934, 0.742, 22.516], [5.188, 4.217, 18.821], [8.946, 7.501, 16.784], [5.871, 3.054, 16.622], [10.066, 0.736, 21.041], [2.275, 5.961, 13.345], [1.57, 1.093, 13.888], [5.602, 0.535, 14.006], [3.87, 1.674, 16.78], [4.63, 6.151, 16.886], [7.66, 5.226, 13.405], [10.163, 7.628, 18.929], [1.016, 2.328, 14.006], [1.823, 6.528, 12.187], [6.719, 1.283, 13.688]]}, "run_times": ["melt and quench of 2 cells with the learned potential PET-MAD, 64 runs (154 atoms): 2,157 to 5,452 s each on 4 vCPUs (AMD EPYC, Intel Xeon).", "r²SCAN relaxation, 128 runs (154 atoms): 102 to 802 s each on 16 vCPUs (AMD EPYC, Intel Xeon).", "HSE06 single point, 4 runs (154 atoms): 323 to 417 s each on 16 vCPUs (AMD EPYC)."]}